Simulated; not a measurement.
{"property": "binding of a point defect to a dislocation", "host": "GaP", "host_structure": "zinc-blende", "dislocation": "Lomer edge dislocation", "burgers_vector": "1/2⟨110⟩, 3.86 Å long", "line": "⟨110⟩", "glide_plane": "{001}", "core": "Ga core", "form": "5/7 ring (rings as seen along the line)", "defect": "Be in place of Ga", "series": ["Substitutes for Ga, and its vacancy, at the Lomer edge dislocation (Ga core) in GaP, by defect", "Be in place of Ga at the dislocations of GaP, by dislocation"], "definition": "The defect's energy in the perfect crystal less that at its best place found at the core, each over the same cell without it, so that a positive value means attraction. The defect is defined by the atoms added and removed, and may take any shape. The main value has the Fermi level at the middle of each method's own gap, and on each side the charge that HSE06 makes stable there, among those found. The cores' own bands keep their filling.", "cell": "A periodic cell of 560 atoms, 15.4 Å long along the line, has two straight dislocations of opposite sign. Each lies 19 Å from the nearest other, and the cell was strained to cancel its mean stress, except along the line. The two cores are chemically unlike, and can carry opposite charges, which shifts each one's electrostatic potential. One dislocation takes the defect.", "method": "Plane-wave PAW DFT in our DFT code, at 0 K, with no vibrations or spin–orbit coupling. Every run has a cutoff of 330 eV (the middle of its fade, and below the program's default for many elements) and Gaussian smearing of 0.01 eV. r²SCAN relaxed the structures, at its own lattice. The values in HSE06 and a dielectric-dependent r²SCAN hybrid (10.7% exact exchange, which is 1/ε∞ in r²SCAN) are single points on those. Each supercell's energy follows our DFT code's search for lower electronic states, magnetic ones included. The reference is a perfect supercell of 576 atoms with the same length along the line. Forces are under 0.02 eV/Å, at the k-point (¼, ¼, ¼). Charged cells have Kumagai and Oba's correction, with r²SCAN's static permittivity (a mean of 11.4), and the two cells are aligned by the potential at the atoms farthest from the cores. A charge counts only where our own test finds its carriers bound to the defect, and not spread through the cell or along a core. A carrier that only a hybrid's own relaxation would trap is missed.", "search": "At the core the learned potential PET-MAD made 54 relaxations, from unlike sites and from random leaps. At each charge of the main search another learned potential relaxed 34 starts. DFT relaxed 26 structures: the lowest of those and some sites picked for their strain or bonding, and at other charges its own lowest and some with a bond opened. The perfect crystal was searched likewise, with 3 in DFT.", "known_errors": "This kind of calculation missed its small check against measurements. In Si, r²SCAN binds neutral O 44% and neutral B 90% more strongly than measured, and neutral Au 53% more weakly, though measurements average over sites. A weaker check of sites, mostly against images of nitride alloys, passed with 9 of 10: in eight cases in GaN, AlN and diamond (four from one experiment) r²SCAN puts the solute on the observed side of the core, as its size alone would, and in GaN it picks the dislocation that gathers more Al, but not the one that gathers more Mg. Binding energies in other hosts, and the charge levels, are unchecked. In 15 repeats, a cell with 1.8 times the atoms changed r²SCAN's binding by 0.025 eV (3%) on average, and by up to 0.08 eV (20%) for a charged dopant in GaAs. In 5, a longer line changed it by 0.016 eV (1%) on average. In 29 random cases, two searches from different seeds, one twice as wide and neither with exchanges of atoms, gave main values within 0.05 eV in 25. For a vacancy and an interstitial in SiC they differed by 0.6 and 0.7 eV (19 and 66%). In 6 cases the energy at some charge differed by over 0.1 eV, so the other charges and the levels are less sure. On 67 bindings in 14 semiconductors, r²SCAN in VASP differed by 0.024 eV (2%) on average, and at most by 0.18 eV (43%), for Cu in InP. That leaves out five in which VASP ended in another spin state, and those in which it gave no value. In 58 tests of r²SCAN, PBEsol and RPBE on small cells, these settings gave forces within 0.5% of those at 600 eV with the default cores.", "doubts": ["A charged defect's binding here includes the electrostatic potential of a charged line, which depends on the distance to the other core, and in a real crystal on its screening.", "Some of these results are doubtful; see the notes after them."], "charge": {"at_the_core": -1, "in_the_perfect_crystal": -1}, "binding_energy_eV": {"r²SCAN": -0.04, "HSE06": -0.06, "dielectric-dependent r²SCAN hybrid": -0.04}, "agreement": "All find repulsion. They span 0.02 eV, or 43% of their mean size.", "by_charge": {"+3": {"r²SCAN at the core": "3 P at 2.05–2.11 Å, 0.0 μB, but not stable while the clean core is neutral, so the core itself may hold these carriers", "r²SCAN in the perfect crystal": "not calculated"}, "+2": {"r²SCAN at the core": "4 P at 2.10–2.15 Å, 1.0 μB, but not stable while the clean core is neutral, so the core itself may hold these carriers", "r²SCAN in the perfect crystal": "not calculated"}, "+1": {"r²SCAN at the core": "3 P at 2.07–2.09 Å, 0.0 μB", "r²SCAN in the perfect crystal": "leaves holes in a band"}, "0": {"r²SCAN at the core": "4 P at 2.10–2.14 Å, 1.0 μB", "r²SCAN in the perfect crystal": "leaves holes in a band"}, "−1": {"r²SCAN at the core": "4 P at 2.13–2.42 Å, 0.0 μB", "r²SCAN in the perfect crystal": "4 P at 2.21 Å, 0.0 μB", "binding_eV": {"r²SCAN": -0.04, "HSE06": -0.06}}}, "charge_levels": {"about": "Transitions between the charges that count, in eV above the perfect crystal's valence edge, so with no shallow, hydrogen-like ones. HSE06 has only the charges that r²SCAN makes stable, or nearly so, in or near its gap, at the core or in the crystal. The core's are given only within the window in which the clean core stays neutral, as judged by the clean array's bands and by opening a bond to trap two carriers.", "r²SCAN": {"crystal's_gap": 1.85, "in_the_perfect_crystal": "none found", "window": [0.34, 1.14], "at_the_core": {"+1/−1": 0.6}, "binding_eV_with_the_Fermi_level_at_the_window's_ends": [0.48, -0.04]}, "HSE06": {"crystal's_gap": 2.23, "in_the_perfect_crystal": "none found", "window": [0.5, 1.59], "at_the_core": {"+1/−1": 0.91}, "binding_eV_with_the_Fermi_level_at_the_window's_ends": [0.77, -0.06]}}, "by_place": {"about": "r²SCAN's binding at each unlike place that it relaxed, with the charge −1 there and in the perfect crystal. It leaves out 1 where the defect didn't hold that charge or the other dislocation changed, which may be lower. ", "columns": ["x from the core's middle (Å)", "y", "the clean site's volume (% over the crystal's)", "nearest atoms", "binding (eV)"], "rows": [[-9.7, 7.0, 0.0, "4 P at 2.16–2.24 Å", 0.03, "between the dislocations"], [8.8, -1.3, 1.3, "4 P at 2.13–2.42 Å", -0.04], [-5.0, -1.4, 1.1, "4 P at 2.13–2.43 Å", -0.25], [0.0, -4.4, -10.6, "4 P at 2.10–2.15 Å", -0.29], [0.0, 3.9, 11.0, "4 P at 2.28–2.36 Å", -0.49], [1.4, -1.8, 3.7, "3 P + 1 Ga at 2.12–2.30 Å", -0.81]]}, "structures_in_r²SCAN": {"about": "Of the main states. Atoms are given in Å from the guest, with z along the line, and at the core y normal to {001}. The crystal's nearest neighbours are 2.36 Å apart. A Löwdin charge depends on its basis, and suits only a comparison of the two places.", "clean_core": {"period_ang": 3.86, "in_7.71_ang_of_line": {"rings_of_3_4_5_or_7_atoms": {"5": 4, "7": 4}, "atoms_without_their_four_usual_neighbours": {"Ga bonded to 1 Ga and 3 P": 4}}, "shortest_and_longest_bonds_ang": {"Ga–P": [2.27, 2.62], "Ga–Ga": [2.42, 2.42]}, "least_and_greatest_bond_angle_deg": [99, 133]}, "at_the_core": {"ang_from_the_core's_middle": 8.9, "side": "the extra half-plane's (compressed)", "clean_site's_Voronoi_volume_percent_over_the_crystal's": 1.3, "clean_site's_neighbours": {"P": 4}, "electron's_potential_energy_at_the_clean_site_over_the_far_atoms'_eV": -0.02, "nearest_atoms": "4 P at 2.13–2.42 Å", "ang_off_its_site": 0.08, "host_atoms_that_moved_over_0.3_bonds": 0, "Lowdin_charge_e": 1.38, "moment_added_to_the_cell_muB": 0.0, "charge_correction_eV": 0.06, "atoms": ["Be 0.00 0.00 0.00", "P 1.64 1.36 0.00", "P 0.27 -1.25 1.81", "P 0.27 -1.25 -1.82", "P -2.00 1.36 0.00", "Ga 1.37 2.76 -1.89", "Ga 1.36 2.76 1.89", "Ga -1.51 -2.70 1.91", "Ga -1.51 -2.70 -1.91", "Ga 3.75 0.10 0.00", "Ga -0.06 0.00 3.80", "Ga -0.06 0.00 -3.80", "Ga -3.86 -0.02 0.00", "Ga 2.22 -2.67 1.92", "Ga 2.22 -2.67 -1.92", "Ga -2.47 2.72 -1.88", "Ga -2.47 2.72 1.88", "P -3.51 -1.38 1.92", "P -3.51 -1.38 -1.92"]}, "in_the_perfect_crystal": {"nearest_atoms": "4 P at 2.21 Å", "ang_off_its_site": 0.0, "host_atoms_that_moved_over_0.3_bonds": 0, "Lowdin_charge_e": 1.38, "moment_added_to_the_cell_muB": 0.0, "charge_correction_eV": 0.06, "atoms": ["Be 0.00 0.00 0.00", "P 0.00 2.21 0.00", "P -2.09 -0.74 0.00", "P 1.04 -0.74 -1.81", "P 1.04 -0.74 1.81", "Ga -2.21 -3.08 0.00", "Ga -3.29 -0.01 -1.88", "Ga -1.08 3.11 -1.88", "Ga 1.11 -3.08 -1.91", "Ga -3.29 -0.01 1.88", "Ga -1.08 3.11 1.88", "Ga 1.11 -3.08 1.92", "Ga 2.17 3.11 0.00", "Ga 3.28 -0.01 -1.91", "Ga 3.28 -0.01 1.92", "Ga 0.02 -0.01 -3.80", "Ga 0.02 -0.01 3.80"]}}, "notes_on_the_results": {"doubts": ["The defect is hardly bound or is repelled, so the value is only that of the best place tried, 9 Å from the core's middle, and would tend to zero farther out.", "So whatever happens over about 5 Å from a core may owe more to the cell than to a lone dislocation."]}, "run_times": ["r²SCAN relaxation of the host alone in the dipole's cell, with a search for lower electronic states, in our DFT code (560 atoms): 37 s on one H200.", "a search of a defect's sites and shapes, with the learned potential PET-MAD, 2 runs (560 to 576 atoms): 133 to 139 s each on 16 vCPUs (AMD EPYC, Intel Xeon).", "r²SCAN relaxation of the defect in the dipole's cell, with a search for lower electronic states, in our DFT code, 26 runs (560 atoms): 40 to 90 s each on one H100.", "relaxations with a learned potential, and not DFT, 8 runs (560 to 576 atoms): 5 to 18 s each on one shared H100.", "r²SCAN relaxation of the host after the guest has left, in the dipole's cell, with a search for lower electronic states, in our DFT code (560 atoms): 54 s on one H100.", "HSE06 single point of the defect in the dipole's cell, with a search for lower electronic states, in our DFT code, 4 runs (560 atoms): 85 to 97 s each on one H100.", "HSE06 single point of the host alone in the dipole's cell, with a search for lower electronic states, in our DFT code (560 atoms): 84 s on one H200.", "r²SCAN relaxation of carriers that the clean core traps, in the dipole's cell, with a search for lower electronic states, in our DFT code (560 atoms): 41 s on one H200.", "HSE06 single point of carriers that the clean core traps, in the dipole's cell, with a search for lower electronic states, in our DFT code (560 atoms): 81 s on one H100.", "r²SCAN relaxation of carriers that the clean core traps, in the dipole's cell, with a search for lower electronic states, in our DFT code (560 atoms): 63 s on one H100.", "dielectric-dependent r²SCAN hybrid single point of the defect in the dipole's cell, with a search for lower electronic states, in our DFT code (560 atoms): 115 s on one H100.", "dielectric-dependent r²SCAN hybrid single point of the host alone in the dipole's cell, with a search for lower electronic states, in our DFT code (560 atoms): 104 s on one H200.", "r²SCAN relaxation of the host alone in the perfect supercell, with a search for lower electronic states, in our DFT code (576 atoms): 35 s on one H200.", "r²SCAN relaxation of the defect in the perfect supercell, with a search for lower electronic states, in our DFT code, 2 runs (576 atoms): 37 to 80 s each on one H200.", "r²SCAN relaxation of the defect in the perfect supercell, with a search for lower electronic states, in our DFT code (576 atoms): 52 s on one H100.", "HSE06 single point of the defect in the perfect supercell, with a search for lower electronic states, in our DFT code (576 atoms): 88 s on one H200.", "HSE06 single point of the host alone in the perfect supercell, with a search for lower electronic states, in our DFT code (576 atoms): 79 s on one H200.", "dielectric-dependent r²SCAN hybrid single point of the defect in the perfect supercell, with a search for lower electronic states, in our DFT code (576 atoms): 120 s on one H200.", "dielectric-dependent r²SCAN hybrid single point of the host alone in the perfect supercell, with a search for lower electronic states, in our DFT code (576 atoms): 112 s on one H200."]}